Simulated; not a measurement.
{"material": "amorphous Sb₄₆Te₃₉Se₁₅", "family": "selector and phase-change alloys", "design": {"base": "Sb", "second": "Te", "second_percent": 39, "third": "Se", "third_percent": 15, "fourth": null, "fourth_percent": 0}, "nominal_atomic_percent": {"Sb": 46.0, "Se": 15.0, "Te": 39.0}, "method": "One cell of this glass, which learned potentials quenched from the melt and DFT then relaxed. One cell's values scatter about the glass's. The melts were cooled under a load, which was chosen to bring six trial glasses near their measured densities. So fast a quench leaves more disorder than a real glass has, and the composition may really crystallise or unmix. VASP then calculated the cells in r²SCAN+rVV10 at one k-point, without spin. A cell counts as relaxed if no force is over 0.15 eV/Å. A learned potential proposes how the ions follow a strain or a field, and directions in which it slides are pinned. That can leave one cell's modulus a fifth too high. The moduli are Voigt's averages, an upper bound. Neighbours are counted within 0.4 Å of the sum of their covalent radii but not across four-membered rings, and their means are over the atoms. The mean bond length averages each kind of bond's median. The formation energy is from the elements' crystals and molecules, whose runs had their own cutoff and k-meshes, with no correction. The electrons' responses are plain r²SCAN's. The spectrum is of independent electrons on a finer mesh, with the empty bands raised by HSE06's shift. Tauc's line is fitted where α is 100,000 to 400,000 per cm. The index is at 1550 nm, from that spectrum alone. The index leaves out the defects' absorption, below the Tauc gap or under 0.25 eV in r²SCAN. A nearly gapless cell's index can be a fifth from the others'.", "check_against_measurements": {"summary": "Against measurements on chalcogenide films and glasses, this method's mean error, and its root-mean-square error in a change, were: density 3% low and 4% (32 cases, and 1 with no value); Young's modulus 14% low and 20% (32 cases); index 7% high and 11% (18 cases); dielectric constant κ 4% high and 24% (8 cases, and 2 with no value); Tauc gap 22% low and 29% (27 cases). Over amorphous materials of all sorts, they were 1% high and 2% for 50 bond lengths, and 1% high and 13% for 53 coordination numbers. Between like materials the Tauc gap did no better than predicting no change. There were too few cases to judge dielectric constant κ. No formation energy or thermal conductivity was compared.", "properties": {"density": {"bar": "met", "least_change_taken_as_resolved": "10%"}, "Young's modulus": {"bar": "missed, with an error in a change of 20%, against a bar of 13% and 44% for predicting no change", "least_change_taken_as_resolved": "22%"}, "refractive index": {"bar": "missed, with an error in a change of 11%, against a bar of 3.5% and 22% for predicting no change", "least_change_taken_as_resolved": "13%"}, "mean bond length": {"bar": "missed, with an error in a change of 2.7% among films, against a bar of 2% and 22% for predicting no change", "least_change_taken_as_resolved": "4%"}, "mean coordination number": {"bar": "missed, with an error in a change of 13% (15% among films), against a bar of 10% and 69% for predicting no change", "least_change_taken_as_resolved": "17%"}}, "failed": {"Tauc gap, between like materials": "an error in a change of 29%, against a bar of 9% and 24% for predicting no change"}}, "atoms_in_the_cell": {"Sb": 46, "Se": 15, "Te": 39}, "density_g_per_cm3": 5.699, "youngs_modulus_gpa": 19.195, "mean_coordination": 2.68, "mean_bond_length_angstrom": 2.835, "formation_energy_ev_per_atom": -0.026, "refractive_index": 4.664, "tauc_gap_ev": 0.766, "bulk_modulus_gpa": 16.088, "shear_modulus_gpa": 7.376, "hse06_gap_between_levels_at_gamma_ev": 0.573, "failures": ["It gave no response to a field. Its gap in r²SCAN is under 0.25 eV, which is too narrow for a finite field."], "structure_from_the_learned_potential": {"cubic_cell_side_angstrom": 14.863, "positions_angstrom": {"Sb": [[9.126, 11.801, 4.879], [11.274, 2.713, 5.937], [4.486, 11.086, 9.349], [14.435, 0.292, 7.072], [11.446, 9.606, 10.134], [5.88, 3.941, 11.916], [9.395, 7.358, 7.632], [6.65, 3.292, 14.601], [2.658, 4.029, 4.779], [1.058, 14.562, 3.263], [9.143, 11.079, 13.967], [8.053, 2.104, 11.045], [0.568, 9.915, 10.41], [12.275, 6.83, 7.683], [11.198, 9.83, 5.144], [2.288, 1.526, 12.82], [3.405, 7.155, 3.758], [13.643, 5.078, 12.148], [7.262, 10.133, 3.435], [10.478, 6.65, 3.441], [6.296, 12.599, 11.9], [3.39, 14.168, 9.794], [5.867, 2.668, 7.692], [6.617, 8.537, 12.917], [10.155, 6.052, 13.853], [14.739, 0.14, 12.095], [6.64, 3.124, 3.947], [4.821, 10.571, 4.901], [13.602, 11.493, 5.496], [0.336, 3.824, 3.007], [9.342, 13.918, 8.474], [12.231, 11.281, 13.513], [11.334, 2.982, 8.832], [12.404, 2.439, 0.151], [1.744, 10.958, 2.523], [1.791, 4.12, 8.794], [3.238, 7.473, 8.342], [14.112, 7.804, 2.513], [12.362, 2.478, 12.156], [9.855, 0.173, 5.842], [4.422, 14.499, 5.304], [10.837, 0.084, 2.346], [7.245, 14.269, 0.717], [14.8, 13.454, 14.566], [1.627, 7.956, 13.328], [4.151, 4.629, 0.581]], "Se": [[10.74, 0.678, 9.923], [5.603, 4.537, 5.877], [2.405, 10.247, 12.318], [3.297, 1.833, 10.382], [4.24, 5.06, 9.08], [12.136, 13.733, 6.84], [3.849, 13.603, 12.259], [2.047, 13.223, 5.294], [5.391, 1.031, 14.61], [13.912, 2.246, 8.726], [10.031, 3.415, 12.974], [13.299, 9.185, 8.177], [8.645, 1.403, 1.801], [10.855, 6.686, 9.872], [7.071, 1.17, 5.756]], "Te": [[0.172, 9.837, 0.504], [6.779, 0.036, 9.389], [1.099, 6.04, 6.775], [2.099, 10.439, 7.932], [13.01, 8.745, 12.523], [1.434, 4.25, 12.582], [2.63, 13.19, 0.71], [8.576, 10.173, 11.377], [1.111, 7.128, 10.499], [0.177, 1.366, 0.618], [11.998, 12.389, 10.947], [13.719, 12.665, 2.897], [11.503, 14.507, 14.49], [8.071, 7.686, 4.652], [7.753, 6.09, 11.774], [1.537, 6.083, 1.577], [5.871, 12.185, 7.093], [4.247, 6.616, 13.38], [5.663, 8.587, 9.776], [5.128, 7.965, 6.109], [5.522, 13.121, 3.144], [5.977, 11.392, 14.438], [8.549, 14.12, 12.926], [9.709, 12.405, 2.17], [13.91, 1.434, 4.52], [3.837, 1.867, 3.188], [4.035, 9.276, 1.953], [13.003, 5.521, 14.86], [9.168, 4.427, 5.245], [9.368, 4.938, 1.474], [5.713, 5.953, 2.506], [8.246, 3.835, 8.766], [13.221, 5.394, 4.234], [11.472, 9.179, 2.223], [2.422, 2.136, 6.845], [9.502, 10.169, 7.818], [0.476, 9.081, 4.738], [8.565, 8.476, 0.256], [0.654, 13.355, 9.967]]}}, "structure_relaxed_by_dft": {"cubic_cell_side_angstrom": 15.077, "positions_angstrom": {"Sb": [[9.262, 11.795, 4.971], [11.212, 2.568, 5.875], [4.73, 11.114, 9.449], [14.498, 0.349, 7.083], [11.733, 10.075, 10.445], [5.943, 3.954, 11.993], [9.98, 7.407, 8.058], [6.811, 3.447, 14.699], [2.384, 3.984, 4.779], [0.929, 14.791, 3.211], [8.942, 10.973, 14.343], [8.185, 2.276, 11.095], [0.791, 10.175, 10.482], [12.938, 7.094, 8.388], [11.395, 9.867, 5.25], [2.394, 1.514, 12.952], [3.458, 7.189, 3.766], [13.979, 4.931, 12.224], [7.423, 10.072, 3.586], [10.66, 6.741, 3.545], [6.564, 13.0, 12.027], [3.564, 14.414, 9.866], [5.854, 2.675, 7.659], [6.591, 8.482, 12.929], [10.663, 6.272, 14.157], [15.033, 0.216, 12.099], [6.722, 3.012, 3.998], [5.014, 10.784, 5.013], [13.704, 11.701, 5.461], [15.0, 3.919, 3.139], [9.382, 14.156, 8.649], [12.937, 11.51, 13.92], [11.319, 3.019, 8.72], [12.72, 2.418, 0.385], [1.691, 11.123, 2.68], [1.619, 4.183, 8.804], [3.378, 7.458, 8.386], [14.295, 7.891, 2.458], [12.467, 2.5, 12.598], [9.854, 0.005, 5.92], [4.202, 14.709, 5.285], [10.868, 15.018, 2.628], [7.272, 14.628, 0.791], [15.077, 13.795, 14.588], [1.695, 8.143, 13.414], [4.315, 4.696, 0.49]], "Se": [[10.932, 0.708, 9.868], [5.498, 4.463, 5.802], [2.6, 10.384, 12.498], [3.212, 1.829, 10.441], [4.12, 5.016, 9.115], [12.21, 13.876, 6.763], [4.057, 13.822, 12.341], [1.821, 13.447, 5.315], [5.431, 1.284, 0.073], [13.894, 2.291, 8.696], [10.287, 3.89, 12.913], [13.635, 9.595, 8.424], [8.759, 1.39, 1.988], [11.211, 7.118, 10.39], [7.003, 1.07, 5.795]], "Te": [[0.284, 9.914, 0.56], [6.89, 0.205, 9.58], [1.053, 6.094, 6.767], [2.356, 10.615, 8.002], [13.534, 9.07, 12.621], [1.585, 4.242, 12.68], [2.536, 13.35, 0.646], [8.791, 10.213, 11.63], [1.284, 7.337, 10.536], [0.343, 1.503, 0.557], [12.424, 12.792, 11.484], [13.78, 12.809, 2.85], [11.673, 14.85, 14.996], [8.055, 7.69, 5.026], [7.826, 6.105, 11.873], [1.505, 6.021, 1.719], [6.169, 12.222, 7.272], [4.26, 6.727, 13.55], [5.767, 8.507, 9.795], [5.32, 7.956, 6.08], [5.359, 13.206, 3.209], [6.153, 11.613, 14.525], [8.568, 14.642, 13.225], [9.685, 12.516, 2.281], [13.931, 1.425, 4.497], [3.515, 1.637, 3.289], [4.011, 9.455, 2.131], [13.409, 5.672, 14.898], [9.146, 4.294, 5.115], [9.894, 4.994, 1.479], [5.743, 5.97, 2.503], [8.215, 3.904, 8.701], [13.291, 5.788, 4.632], [11.574, 9.177, 2.273], [2.215, 2.129, 6.888], [9.894, 10.212, 7.966], [0.383, 9.255, 4.709], [8.278, 8.421, 0.286], [0.844, 13.582, 10.048]]}}, "run_times": ["melt and quench on a learned NEP in LAMMPS, and an anneal on PET-MAD-S 1.6, 6 runs (100 atoms): 924 to 1,242 s each on 4 vCPUs (AMD EPYC).", "r²SCAN+rVV10 relaxation in VASP, 5 runs (100 atoms): 1,068 to 1,898 s each on 16 vCPUs (AMD EPYC, Intel Xeon).", "r²SCAN response to a field in VASP, 2 runs (100 atoms): 3,010 to 3,272 s each on 16 vCPUs (AMD EPYC).", "r²SCAN+rVV10 force constants in VASP, 2 runs (100 atoms): 546 to 1,030 s each on 16 vCPUs (AMD EPYC).", "r²SCAN+rVV10 elastic constants in VASP, 5 runs (100 atoms): 958 to 1,652 s each on 16 vCPUs (AMD EPYC).", "HSE06 levels in VASP, 4 runs (100 atoms): 196 to 252 s each on 16 vCPUs (AMD EPYC).", "r²SCAN optical spectrum in VASP, 4 runs (100 atoms): 545 to 1,186 s each on 16 vCPUs (AMD EPYC, Intel Xeon).", "r²SCAN response to a field in VASP, with no result, 2 runs: 92 to 8,057 s each on 16 vCPUs (Intel Xeon)."]}